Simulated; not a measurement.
{"formula": "K3Sr2PaTe6", "space_group": "C2/m", "property": "spin–orbit splittings at the band edges", "method": {"name": "r²SCAN with spin–orbit coupling", "program": "dft", "known_error": "In our tests on 11 semiconductors with no atom heavier than tellurium, r²SCAN's split-off energies were typically 5% under the measured ones (in Carrier and Wei, arXiv:cond-mat/0403409), while its gaps are usually too narrow, and its spin splittings have had only one test against measurement (Sakano et al., arXiv:1205.3005)."}, "notes": ["The bands, and so the gap, were made self-consistent with spin–orbit coupling, with no atom moved.", "The crystal has an inversion, which with time reversal keeps every level twofold, so no band's spins are split.", "Coordinates of k are in the reciprocal axes of the conventional cell.", "The remaining notes are on the crystal's structure and ground state.", "Few compounds of Pa have been made, so a missing competing phase is likelier than usual.", "The gap in r²SCAN+rVV10 is typically 20 to 30% too narrow, by our tests.", "With spin–orbit coupling a gap in r²SCAN+rVV10 is usually too narrow, so it needn't be nearer the real one than the gap without."], "values": {"r²SCAN_gap_without_the_coupling_eV": 1.49, "r²SCAN_gap_with_the_coupling_eV": 1.27, "valence_top_at": "Γ", "conduction_bottom_at": "zone-boundary point k = (0, 0, 0.5)", "valence_spin_splitting_meV": 0, "valence_spin_splitting_coefficient_α_eV_Å": 0, "conduction_spin_splitting_meV": 0, "conduction_spin_splitting_coefficient_α_eV_Å": 0}, "structure": {"cell": {"a": 8.086, "b": 13.989, "c": 8.477, "beta": 108.59}, "sites": [["K", "2a", 0, 0, 0], ["K", "4g", 0, 0.3254, 0], ["Sr", "4h", 0, 0.1656, 0.5], ["Pa", "2d", 0, 0.5, 0.5], ["Te", "4i", 0.2688, 0, 0.7195], ["Te", "8j", 0.2259, 0.3463, 0.7176]], "relaxed_in": "r²SCAN+rVV10", "starting_structure": "a calculated one from the Alexandria database"}, "ground_state": {"method": "r²SCAN+rVV10", "program": "dft", "energy_above_hull_meV_per_atom": 0, "magnetic_order": "none"}, "notes_on_the_results": {"notes": ["Without the coupling, neither edge is a threefold level that lies clear of the other bands, so no split-off energy is given."]}, "run_times": {"this_property": ["r²SCAN single point, 2 runs (12 atoms): 28 s (3×3×3 k-mesh) and 33 s (100 k-points) on 4 vCPUs (Intel Xeon).", "r²SCAN single point with band energies, 2 runs (12 atoms, 3×3×3 k-mesh): 10 s (bands at 76 k-points) and 10 s (bands at 60 k-points) on 16 vCPUs (AMD EPYC).", "r²SCAN+SOC single point with band energies (12 atoms, 3×3×3 k-mesh, with a search for the band edges over many further k-points): 24 s on 16 vCPUs (Intel Xeon).", "Together these used 16 vCPU-minutes."]}}